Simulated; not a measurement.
{"material": "amorphous SiO₂/largely crystalline HfO₂ with an oxide layer of Ta, at 3.6×10¹⁴ cations/cm²", "family": "thinner and thicker dipole layers between amorphous silica and largely crystalline hafnia", "design": {"dopant": "Ta", "codopant": null, "share": 50, "cations": 4}, "added_cations_1e14_per_cm2": {"Ta": 3.63}, "method": "Learned potentials made this structure. NEP89 quenched the two films, and PET-MAD relaxed them, and then, with every mass set to 25 u, melted the middle of the stack at 5000 K, held it at 3200 K for 4.5 ps, cooled it to 1400 K in 9 ps and then to 100 K, and relaxed it. r²SCAN at 500 eV (PAW, Γ point, dipole correction) then relaxed it for up to 12 steps, towards 0.12 eV/Å. Atoms tagged 0 stayed where the potentials put them, and those tagged 2 moved as one body. The undoped stacks' and crystalline oxides' values were calculated beforehand in the DFT code, with the same PAW files. A threshold shift is the vacuum step of a blank, which is the same stack with a layer of HfO₂, less this stack's. The blank's layer has as many cations as this one. What HSE06 adds to the blank is taken from a blank with eight. No cell was tested for whether bonds still join the silica to the hafnia.", "check_against_measurements": "At this dose the method failed its check. With La, Al and Y, mean shifts from the blank were 0.165 V off, where predicting no shift gives 0.166, though the three came out in the measured order. From the stack with no layer, which wasn't the check's zero, they were 0.05 V off. The measured values were interpolated or scaled from other doses, and the other elements and quantities are unchecked at this one. Measured with Ta alone, in other stacks: about +0.1 V from a cap of unknown dose (Sato et al., VLSI Symposium 2008).", "limits": "There is no silicon channel, gate metal or fixed charge, and the layer was put at the interface by hand. The potentials have no explicit long-range electrostatics. PET-MAD's energies favour large dipoles more than r²SCAN's do, so it probably exaggerates differences between layers. The slab's free faces can set its gap. The melt's height is fixed by an assumed volume for each oxide, which the added thickness mostly repeats.", "note": "This is one small glass. Its step scatters from glass to glass by 0.6 to 1.2 V, depending on the layer, so only the mean of many is a prediction. A state's shares are as the DFT code divides it among the atoms, and another division would give other shares.", "zero_of_the_shifts": "The blank only adds HfO₂ to HfO₂, which should shift nothing, yet its vacuum step lies 0.21 ± 0.05 V from that of the stack with no layer, for an unknown cause. So the zero of these shifts is unsure by about that much, and those from the blank were mostly more negative than the measured ones.", "threshold_shift_of_all_cells_V": {"mean": -0.264, "standard_error": 0.068, "cells": 128, "mean_from_the_stack_with_no_layer": -0.051}, "r2SCAN": {"vacuum_step_hafnia_less_silica_eV": -1.317, "slab_gap_eV": 4.024, "highest_filled_state_shares": {"Si": 0.01, "O": 0.94, "Hf": 0.04, "Ta": 0.01}, "lowest_empty_state_shares": {"Si": 0.01, "O": 0.33, "Hf": 0.05, "Ta": 0.61}, "threshold_shift_V": -0.847, "largest_force_left_eV_per_angstrom": 0.119, "dopants": {"Ta": {"effective_coordination_number": 4.55, "oxygen_bond_angstrom": 1.92, "share_of_its_oxygens_on_Si": 0.33, "share_of_its_oxygens_on_Hf": 0.61}}, "Si_O_Si_bridges": 44, "oxygens_on_one_Si": 8, "O_O_bonds": 0}, "structure_from_the_learned_potentials": {"cell_angstrom": [10.5, 10.5, 28.0], "elements": "Si Si O O Si O Si O O O O O Si O O O Si O O O O Si O O Si O O O O O Si O O O O O O Si O O Si O O O Si O O O O O O Si O Si O O O Si O Si Si O Si Si Si Si Si O Si O Si O O O O Hf O Hf O O Hf O O Hf Hf Hf O Hf Hf O Hf O O O O O O O O Hf Hf O O O Hf Hf O Hf O O O O O Hf O O Hf Hf O O O Hf O O O O O Hf O O O Hf Hf O O O O Hf Hf Hf O O O O O O O Ta O Ta Ta O O Ta O O O O", "tags": "11101100101010010100111100111001100011101110011100100000011110100000011022212222111112112111122221212221221222112112221111211121112221221121212111111111111111", "positions_angstrom": [[10.262, 7.323, 11.548], [8.843, 4.852, 12.445], [9.71, 7.449, 10.012], [8.092, 8.083, 7.715], [0.082, 2.278, 8.925], [8.946, 5.148, 16.812], [3.524, 4.917, 7.74], [3.116, 3.634, 6.796], [3.506, 0.621, 10.618], [4.098, 6.416, 5.249], [1.173, 2.054, 12.702], [0.769, 2.7, 5.819], [2.209, 1.877, 13.96], [2.774, 8.664, 6.218], [2.64, 6.227, 7.381], [7.73, 1.656, 9.621], [5.498, 5.743, 5.881], [0.09, 2.966, 10.404], [1.29, 6.825, 5.293], [4.812, 10.078, 5.812], [3.124, 8.439, 10.161], [4.128, 4.859, 10.611], [10.09, 5.806, 12.08], [5.503, 9.466, 9.99], [6.309, 0.128, 6.007], [5.06, 5.32, 7.387], [6.408, 9.192, 12.431], [3.523, 6.109, 11.508], [3.232, 4.656, 9.287], [6.863, 2.955, 7.45], [2.055, 2.389, 6.776], [5.263, 2.029, 9.379], [4.103, 3.369, 11.306], [10.346, 6.828, 7.634], [1.585, 2.335, 8.334], [8.13, 5.674, 8.728], [1.355, 1.382, 15.265], [8.798, 0.591, 10.213], [5.429, 1.208, 12.096], [6.619, 6.899, 5.825], [10.315, 2.352, 11.908], [10.048, 0.735, 9.153], [6.986, 7.308, 10.55], [3.594, 10.123, 8.248], [2.75, 7.057, 5.988], [7.849, 4.814, 11.181], [5.618, 5.187, 10.06], [8.084, 9.664, 10.36], [6.418, 1.572, 5.247], [9.166, 7.465, 5.393], [9.393, 1.027, 11.662], [3.431, 10.082, 6.641], [10.021, 4.987, 5.882], [7.791, 7.989, 6.107], [2.642, 0.963, 6.277], [6.151, 4.342, 5.273], [6.517, 0.387, 7.592], [2.949, 7.678, 11.589], [1.33, 7.661, 11.803], [3.926, 9.781, 9.76], [4.579, 1.864, 10.856], [9.66, 3.036, 7.803], [7.127, 5.744, 10.086], [9.029, 7.041, 8.554], [10.364, 6.546, 6.023], [6.956, 3.012, 5.817], [6.589, 1.735, 8.477], [8.534, 3.008, 5.42], [9.867, 3.431, 6.228], [9.422, 3.394, 12.768], [6.748, 8.89, 10.871], [7.341, 9.453, 5.554], [5.967, 7.348, 22.746], [8.359, 9.097, 20.739], [3.159, 0.347, 22.694], [2.994, 2.158, 18.65], [5.638, 2.098, 20.935], [9.776, 0.344, 21.224], [5.966, 0.348, 22.747], [3.109, 9.098, 20.737], [5.455, 0.362, 16.881], [3.764, 8.606, 12.668], [4.24, 2.082, 17.032], [8.402, 2.232, 18.618], [3.008, 4.998, 15.052], [7.11, 9.097, 22.324], [7.15, 7.386, 18.923], [5.586, 3.689, 17.4], [4.525, 7.348, 21.22], [1.738, 3.672, 18.374], [2.83, 9.451, 18.449], [10.171, 7.362, 15.189], [9.395, 10.072, 15.026], [5.638, 5.597, 20.934], [3.109, 2.099, 20.737], [0.717, 0.344, 22.75], [3.109, 5.601, 20.738], [5.518, 10.455, 14.9], [8.407, 3.848, 22.698], [8.219, 5.62, 18.606], [1.862, 5.595, 22.325], [5.966, 3.849, 22.748], [0.387, 9.096, 20.937], [4.276, 0.387, 19.053], [7.112, 5.597, 22.325], [1.862, 2.095, 22.325], [3.779, 4.959, 16.889], [7.111, 2.096, 22.325], [0.717, 3.846, 22.753], [3.157, 3.847, 22.693], [4.402, 7.098, 19.015], [1.143, 4.375, 15.391], [8.358, 2.098, 20.74], [2.771, 5.574, 18.603], [1.81, 9.349, 16.547], [3.158, 7.348, 22.696], [9.774, 7.345, 21.225], [4.526, 3.848, 21.22], [9.185, 0.374, 19.089], [9.562, 3.911, 19.083], [7.038, 3.933, 18.767], [0.116, 4.059, 16.995], [0.386, 5.595, 20.938], [6.303, 5.85, 17.034], [4.962, 5.831, 14.41], [9.567, 7.222, 19.152], [0.386, 2.096, 20.94], [5.702, 7.685, 17.648], [4.255, 3.866, 19.11], [2.037, 7.635, 18.457], [0.718, 7.345, 22.749], [1.863, 9.094, 22.324], [9.774, 3.845, 21.226], [9.998, 8.974, 17.271], [8.408, 7.348, 22.699], [8.408, 0.346, 22.697], [1.66, 0.649, 18.277], [8.556, 8.95, 18.652], [4.526, 0.349, 21.222], [0.277, 0.333, 16.527], [5.637, 9.098, 20.934], [6.761, 1.782, 17.514], [8.358, 5.599, 20.74], [6.862, 9.488, 17.56], [4.332, 9.138, 17.124], [6.406, 3.817, 15.556], [9.798, 2.094, 17.092], [1.022, 7.57, 16.636], [7.316, 7.608, 15.208], [6.652, 5.597, 15.045], [4.823, 10.214, 13.176], [2.299, 6.908, 15.468], [3.219, 0.645, 13.577], [8.882, 8.405, 14.435], [3.116, 3.202, 14.174], [9.331, 8.222, 12.587], [7.985, 5.414, 13.697], [0.957, 5.846, 17.587]]}, "structure_after_r2SCAN": {"cell_angstrom": [10.5, 10.5, 28.0], "elements": "Si Si O O Si O Si O O O O O Si O O O Si O O O O Si O O Si O O O O O Si O O O O O O Si O O Si O O O Si O O O O O O Si O Si O O O Si O Si Si O Si Si Si Si Si O Si O Si O O O O Hf O Hf O O Hf O O Hf Hf Hf O Hf Hf O Hf O O O O O O O O Hf Hf O O O Hf Hf O Hf O O O O O Hf O O Hf Hf O O O Hf O O O O O Hf O O O Hf Hf O O O O Hf Hf Hf O O O O O O O Ta O Ta Ta O O Ta O O O O", "tags": "11101100101010010100111100111001100011101110011100100000011110100000011022212222111112112111122221212221221222112112221111211121112221221121212111111111111111", "positions_angstrom": [[10.265, 7.283, 11.492], [8.859, 4.787, 12.321], [9.738, 7.454, 9.962], [8.092, 8.083, 7.715], [0.073, 2.255, 8.904], [8.614, 4.871, 16.261], [3.524, 4.917, 7.74], [3.116, 3.634, 6.796], [3.53, 0.515, 10.637], [4.098, 6.416, 5.249], [1.156, 1.887, 12.549], [0.769, 2.7, 5.819], [2.148, 1.705, 13.833], [2.774, 8.664, 6.218], [2.64, 6.227, 7.381], [7.712, 1.634, 9.621], [5.498, 5.743, 5.881], [0.044, 2.931, 10.378], [1.29, 6.825, 5.293], [4.812, 10.078, 5.812], [3.125, 8.32, 10.055], [4.121, 4.774, 10.592], [10.107, 5.742, 11.963], [5.486, 9.364, 10.143], [6.309, 0.128, 6.007], [5.06, 5.32, 7.387], [6.647, 9.032, 12.513], [3.447, 5.99, 11.484], [3.225, 4.603, 9.27], [6.863, 2.955, 7.45], [2.055, 2.389, 6.776], [5.232, 1.984, 9.336], [4.102, 3.286, 11.278], [10.346, 6.828, 7.634], [1.585, 2.335, 8.334], [8.13, 5.674, 8.728], [1.246, 1.212, 15.089], [8.781, 0.542, 10.159], [5.501, 1.129, 12.006], [6.619, 6.899, 5.825], [10.272, 2.277, 11.86], [10.03, 0.71, 9.103], [7.024, 7.214, 10.57], [3.594, 10.123, 8.248], [2.75, 7.057, 5.988], [7.889, 4.646, 11.044], [5.606, 5.144, 10.069], [8.066, 9.612, 10.256], [6.418, 1.572, 5.247], [9.166, 7.465, 5.393], [9.341, 0.963, 11.618], [3.431, 10.082, 6.641], [10.021, 4.987, 5.882], [7.791, 7.989, 6.107], [2.642, 0.963, 6.277], [6.151, 4.342, 5.273], [6.517, 0.387, 7.592], [2.936, 7.577, 11.496], [1.333, 7.625, 11.738], [3.931, 9.686, 9.744], [4.59, 1.793, 10.82], [9.66, 3.036, 7.803], [7.133, 5.663, 10.058], [9.029, 7.041, 8.554], [10.364, 6.546, 6.023], [6.956, 3.012, 5.817], [6.589, 1.735, 8.477], [8.534, 3.008, 5.42], [9.867, 3.431, 6.228], [9.42, 3.34, 12.739], [6.828, 8.789, 10.899], [7.341, 9.453, 5.554], [5.726, 7.122, 22.228], [8.118, 8.871, 20.221], [2.918, 0.121, 22.176], [2.698, 1.948, 18.141], [5.397, 1.872, 20.417], [9.535, 0.118, 20.706], [5.725, 0.122, 22.228], [2.869, 8.872, 20.219], [5.201, 0.179, 16.628], [3.838, 8.466, 12.527], [3.981, 1.886, 16.576], [8.192, 2.041, 18.124], [2.812, 4.897, 14.566], [6.87, 8.871, 21.806], [6.906, 7.16, 18.403], [5.357, 3.456, 16.977], [4.284, 7.121, 20.701], [1.48, 3.452, 17.798], [2.619, 9.133, 17.938], [9.663, 7.28, 14.883], [8.934, 9.912, 14.782], [5.397, 5.371, 20.416], [2.868, 1.872, 20.219], [0.476, 0.118, 22.232], [2.868, 5.374, 20.219], [5.516, 10.279, 14.666], [8.166, 3.622, 22.18], [7.947, 5.383, 18.102], [1.622, 5.368, 21.806], [5.726, 3.622, 22.23], [0.146, 8.87, 20.418], [4.059, 0.152, 18.532], [6.871, 5.37, 21.806], [1.621, 1.869, 21.806], [3.504, 4.854, 16.413], [6.87, 1.87, 21.807], [0.476, 3.619, 22.234], [2.917, 3.621, 22.174], [4.137, 6.938, 18.472], [0.926, 4.187, 14.826], [8.118, 1.872, 20.222], [2.491, 5.398, 18.088], [1.57, 9.116, 16.073], [2.918, 7.122, 22.177], [9.534, 7.119, 20.706], [4.285, 3.622, 20.702], [9.002, 0.167, 18.547], [9.337, 3.717, 18.562], [6.806, 3.683, 18.361], [-0.123, 3.856, 16.4], [0.146, 5.369, 20.42], [6.042, 5.513, 16.708], [4.836, 5.613, 14.054], [9.312, 6.969, 18.633], [0.145, 1.87, 20.421], [5.524, 7.487, 17.061], [3.986, 3.636, 18.608], [1.723, 7.385, 17.961], [0.478, 7.119, 22.231], [1.623, 8.868, 21.805], [9.534, 3.619, 20.707], [9.832, 8.79, 16.903], [8.167, 7.122, 22.181], [8.167, 0.12, 22.179], [1.419, 0.363, 17.902], [8.314, 8.718, 18.181], [4.285, 0.123, 20.703], [0.039, 0.128, 16.264], [5.396, 8.872, 20.416], [6.52, 1.597, 17.103], [8.118, 5.373, 20.221], [6.604, 9.316, 17.222], [4.104, 8.898, 16.6], [6.218, 3.549, 15.135], [9.547, 1.919, 16.586], [0.695, 7.366, 16.099], [6.892, 7.414, 15.132], [6.509, 5.339, 14.745], [4.788, 10.124, 13.001], [1.928, 6.743, 14.844], [3.19, 0.48, 13.459], [8.351, 8.349, 14.089], [3.079, 3.011, 13.991], [9.281, 8.194, 12.408], [7.906, 5.463, 13.441], [0.67, 5.635, 17.022]]}, "run_times": ["melt and quench of 2 cells with the learned potential PET-MAD, 64 runs (158 atoms): 1,997 to 5,531 s each on 4 vCPUs (AMD EPYC, Intel Xeon).", "r²SCAN relaxation, 128 runs (158 atoms): 118 to 1,079 s each on 16 vCPUs (AMD EPYC, Intel Xeon).", "HSE06 single point, 4 runs (158 atoms): 459 to 984 s each on 16 vCPUs (AMD EPYC, Intel Xeon)."]}